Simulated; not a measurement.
{"film": "amorphous In–Ga–Zn oxide (In:Ga:Zn = 1:1:2)", "defect": "an oxygen vacancy", "series": "Oxygen vacancies in amorphous In–Ga–Zn oxide (In:Ga:Zn = 1:1:2), from site to site", "method": "Plane-wave PAW DFT in our DFT code, at the one k-point (¼, ¼, ¼) and at the film's own fixed lattice. r²SCAN found the structures, with the middle of a smooth cutoff at 330 eV in the searches and then at 540 eV. HSE06, DD-PBE0 and HISS are single points at those structures, at 510 eV. DD-PBE0 has 1/ε∞ = 0.28 of exact exchange, by the film's calculated ε∞, and HISS is a double range-separated hybrid. An even number of electrons was relaxed without spin, and then tested for a lower magnetic state in r²SCAN, but in the hybrids only at saddles with a narrow gap. \"HSE06, relaxed\" is no single point, but has each structure converged again in HSE06. At each charge DFT relaxed starting structures about the site, and for a full shell that stayed there a learned potential proposed more. The lowest form at the site was taken, which needn't be the lowest in the cell. Where hops were searched, it then settled, step by step, into any lower minimum that it reaches with its electrons kept, either over less than 0.2 eV or, if that minimum is no hop away, by a way no higher than its lowest hop. Values are for the settled form unless they say otherwise. A vacancy lies at that O site of the perfect film which is left over when all O are matched to those by the least movement, so it can move while trapped electrons stay on some of the same metals. An ionised one often settles at another site, and its main level then includes that move. Annealing, which wasn't done, would let an ionised one find lower sites and the glass close up further about it, and so raise its levels. A formation energy has the Fermi level at the conduction edge, counts O from ½O₂ and H from ½H₂ at rest, and has Kumagai and Oba's correction for a charge's images. A level (q/q′) is the Fermi level at which those charges tie. Levels are counted from the same method's conduction edge in the perfect cell, with its atoms at rest, so a negative one is in the gap and a positive one in the band. That edge is at Γ, from a 2×2×2 mesh. Electrons that spread over more than a quarter of the atoms are the band's, and give no value. Atoms' shares and charges, lengths and harmonic wavenumbers are r²SCAN's. A free energy adds the ideal gas and three modes for each atom that comes or goes, and no other change in the film's vibrations or edges. To see whether the glass itself had relaxed, each full shell's form was undone, with any missing O put back in the best of up to 25 holes. A form one hop away wasn't, and may include such a gain. It's the end of one of the lowest few hops, and others may end lower. In, Ga and Zn count as bonded to O within 2.65, 2.35 and 2.5 Å, and to H within 2.45, 2.2 and 2.25. A bond to O is broken or made if it passes that by 0.15 Å on both sides. Coordinates are in Å from the O, the vacant site, the H or the middle of two H.", "film's_making": "The film is modelled by 8 cubic, periodic and stoichiometric cells of 162 atoms, with no surface and no hydrogen of their own. A learned potential cooled each from a melt, at 30 K/ps from 1,900 to 700 K, at no pressure. Most compositions were cooled more slowly, but those like this one then tend to crystallise. r²SCAN relaxed the cells to zero pressure, though a cube keeps a shear stress of about 1 GPa, and aged them: it put a vacancy (neutral, and +2) or a proton at each O, or a hydride beside each metal atom, relaxed, undid that and relaxed again, and kept any form that was over 0.04 eV lower with no O–O or metal–metal bond. A wider search can still find lower ones. A sputtered or ALD film isn't made so, and its structure may differ.", "known_errors": "At 34 sites r²SCAN's search was repeated with twice the effort and another seed. Of their 60 forms, 49 kept their energy within 0.05 eV. Seven came out lower, by up to 0.4 eV (about 30% of r²SCAN's gap), and four higher, by up to 0.75. Forms in five compositions were relaxed again in cells eight times as large, in r²SCAN at the lower cutoff and with no new search. Some bare vacancies then gave their electrons to the band, and fell by 0.4 to 1.5 eV (30% of r²SCAN's gap or more), so the small cell can hold forms that a film wouldn't. They were all three neutral ones whose filled level lay within 0.3 eV of the conduction edge, three of 13 from there to 0.7, and seven of nine at +1 within 0.6, but none of 13 deeper forms. With electrons kept at the defect, 39 levels moved by 0.05 eV (root mean square; 4% of that gap), and 81 formation energies by 0.06, but 20 others, in which more than five atoms move over 0.5 Å, by 0.18 (15%). At the same structures, 16 r²SCAN levels differed in VASP by 0.04 eV, and 40 formation energies by 0.07 (root mean squares; 3 and 5% of the gap). From each method's conduction edge, 29 levels lay on average 0.57 eV higher in r²SCAN than in the RPA with G₀W₀'s edge, and 0.40 higher in HSE06 (19 and 14% of G₀W₀'s gap). DD-PBE0's and HISS's differed from the RPA's by 2 and 5% of it (root mean squares), though their gaps are 17% wider. Where the ionised vacancy barely stays at its site, how far it settles depends on the search. ", "lab_check": "We found no measured thermodynamic level or formation energy of this defect in an amorphous film, so those and their trends with composition are unchecked. In crystalline ZnO, each method makes the vacancy deep, with no stable +1 charge, as is observed. Its filled level's depth there was 32% (1.0 eV) less than its absorption peak's energy in HSE06, which misses our bar of 0.8 eV, and 9 to 11% less in DD-PBE0 and HISS. With no bar set, 53 neutral vacancies' filled levels in amorphous InGaZnO₄ were compared with the mean optical depths of states in two sorts of transistor, which were put down to vacancies only by comparison with DFT. On average HSE06's were 17 and 31% too shallow, DD-PBE0's 36 and 13% too deep, and HISS's within 15%. HSE06's gap of amorphous InGaZnO₄ is 21% under measured ones, and DD-PBE0's and HISS's are 8 to 9% over.", "cell": {"atoms": "In18 Ga18 Zn36 O90", "side_Å": 12.8, "film's_density_g/cm³": 5.67}, "site": "cell 6, site 122 (In2Zn2), an O that was chosen at random, apart from its cell's others", "that_O_in_the_perfect_film": {"its_metals_(and_how_many_O_each_has)": "Zn at 1.96 Å (4 O), Zn at 2.04 Å (4 O), In at 2.15 Å (6 O), In at 2.15 Å (5 O)", "Bader_charge_e": -1.28, "electron's_potential_energy_over_the_mean_at_O_eV": -0.13, "atoms_within_3.5_Å_xyz": "O 0.00 0.00 0.00; Zn -1.58 0.93 -0.69; Zn 1.28 -1.57 -0.19; In 1.32 1.37 0.99; In -0.79 -0.89 1.80; O 2.67 -0.12 0.05; O -2.59 0.09 0.87; O 1.23 -0.38 2.54; O 0.06 -2.68 1.19; O -2.29 -0.22 -2.05; O -0.49 1.96 2.36; In -0.93 -1.71 -2.46; O 0.64 -2.78 -1.54; O -1.44 2.81 -0.85"}, "cell's_gap_eV": {"r²SCAN": 1.37, "HSE06": 2.51, "DD-PBE0": 3.5, "HISS": 3.43, "HSE06, relaxed": 2.55}, "calculated_static_permittivity_in_the_correction": 11.5, "charges": [{"charge": "+2", "starting_structures": "27, of which 11 went to another place or bonding", "has_settled_at_another_O_site": {"its_metals_(and_how_many_O_each_has)": "In at 2.21 Å (6 O), In at 2.21 Å (5 O), In at 2.27 Å (6 O), In at 2.34 Å (6 O)", "Bader_charge_e": -1.3, "electron's_potential_energy_over_the_mean_at_O_eV": 0.39}, "from_the_chosen_site_Å": 2.85, "film's_change": {"furthest_move": "O by 2.61 Å", "move_over_0.5_Å": "2 O, 1 In and 1 Zn", "bonds_broken": "2 In–O and 3 Zn–O", "bonds_made": "3 In–O and 3 Zn–O"}, "atoms_within_3.5_Å_xyz": "O 1.15 1.22 0.15; In -0.01 1.71 -1.54; In 0.52 -0.52 2.29; In 2.32 -0.42 -0.64; O -1.35 0.23 -2.22; O 1.99 -1.48 1.19; Zn -0.01 -1.28 -2.48; O 1.36 0.22 -2.52; O -1.32 -2.33 -1.18; O -1.61 2.46 -0.16; O -0.62 -2.50 1.60; O -1.42 0.15 2.73; O 1.43 -2.58 -1.22; In -2.69 1.34 1.39; Ga -0.08 -3.32 -0.11; Ga 2.52 1.90 1.33; In -3.02 -1.19 -1.11", "formation_energy_eV": {"r²SCAN": 2.8, "HSE06": 3.05, "DD-PBE0": 3.93, "HISS": 4.02, "HSE06, relaxed": 3.09}, "of_which_the_images'_correction_in_r²SCAN_eV": 0.45, "formation_energy_at_the_chosen_site,_before_it_settles_eV": {"r²SCAN": 3.29, "HSE06": 3.55, "DD-PBE0": 4.42, "HISS": 4.47}}, {"charge": "+1", "starting_structures": "7, of which 4 gave electrons to the conduction band", "trapped_electrons": {"of_the_highest_filled_level": "In with 5 O has 15% (and gains 0.30 e), Zn with 3 O has 12% (and gains 0.17 e), In with 4 O has 7% (and gains 0.16 e)", "closest_of_those_metals": "In–In at 3.28 Å, against 3.19 in the perfect film"}, "film's_change": {"furthest_move": "Zn by 0.54 Å", "move_over_0.5_Å": "1 Zn", "bonds_broken": "1 Zn–O", "bonds_made": "1 Zn–O"}, "trapped_electrons'_Kohn–Sham_level_eV": {"r²SCAN": -0.63, "HSE06": -1.15, "DD-PBE0": -2.0, "HISS": -1.6, "HSE06, relaxed": -1.17}, "formation_energy_eV": {"r²SCAN": 4.0, "HSE06": 4.04, "DD-PBE0": 4.54, "HISS": 4.86, "HSE06, relaxed": 4.08}, "of_which_the_images'_correction_in_r²SCAN_eV": 0.12}, {"charge": "0", "starting_structures": "38", "trapped_electrons": {"of_the_highest_filled_level": "In with 5 O has 14% (and gains 0.59 e), Zn with 3 O has 13% (and gains 0.35 e), In with 4 O has 6% (and gains 0.20 e)", "closest_of_those_metals": "In–Zn at 2.77 Å, against 3.38 in the perfect film"}, "film's_change": {"furthest_move": "Zn by 0.98 Å", "move_over_0.5_Å": "1 Zn", "bonds_broken": "1 Zn–O", "bonds_made": "1 Zn–O"}, "atoms_within_3.5_Å_xyz": "Zn -1.24 0.99 -0.57; In 1.11 1.46 0.81; In -0.76 -0.78 1.83; Zn 1.46 -1.90 -0.06; O 2.49 -0.18 -0.02; O -2.53 0.12 0.87; O -2.07 -0.14 -1.93; O -0.02 -2.60 1.19; O 1.19 -0.38 2.59; In -0.91 -1.75 -2.46; O 0.62 -2.84 -1.50; O -1.43 2.78 -1.11; O -0.57 2.05 2.66", "trapped_electrons'_Kohn–Sham_level_eV": {"r²SCAN": -0.69, "HSE06": -1.33, "DD-PBE0": -2.19, "HISS": -1.81, "HSE06, relaxed": -1.41}, "formation_energy_eV": {"r²SCAN": 3.59, "HSE06": 3.38, "DD-PBE0": 3.46, "HISS": 3.85, "HSE06, relaxed": 3.37}}], "level_(+2/0)_from_the_conduction_edge_eV": {"r²SCAN": 0.39, "HSE06": 0.17, "DD-PBE0": -0.23, "HISS": -0.08, "HSE06, relaxed": 0.14}, "stable_charge_at_the_conduction_edge,_before_any_hop": {"r²SCAN": "+2", "HSE06": "+2", "DD-PBE0": "0", "HISS": "0", "HSE06, relaxed": "+2"}, "those_methods_agree_on_it": false, "levels_with_every_charge_at_the_chosen_site_eV": {"(+2/0)": {"r²SCAN": 0.15, "HSE06": -0.09, "DD-PBE0": -0.48, "HISS": -0.31}, "(+2/+1)": {"r²SCAN": 0.71, "HSE06": 0.49, "DD-PBE0": 0.12, "HISS": 0.39}, "(+1/0)": {"r²SCAN": -0.41, "HSE06": -0.67, "DD-PBE0": -1.09, "HISS": -1.01, "HSE06, relaxed": -0.71}}, "correlation_energy_U_there,_the_second_electron's_level_less_the_first's_eV": {"r²SCAN": -1.12, "HSE06": -1.16, "DD-PBE0": -1.21, "HISS": -1.4}, "notes": ["At charge +2, the film doesn't go back once the defect is undone, but in r²SCAN stays 0.14 eV over where it began."], "note_on_the_runs": "A run of rough relaxations has up to four, with the time of all and the steps of the longest.", "run_times": ["rough r²SCAN relaxations of a search, in our DFT code, 43 runs (161 to 162 atoms): 45 to 653 s each on 8 vCPUs (AMD EPYC, Intel Xeon).", "relaxations with a learned potential, and not DFT, 2 runs (161 atoms): 6 s each on one shared H100.", "r²SCAN relaxation and single point, in our DFT code, 6 runs (161 to 162 atoms): 178 to 311 s each on 8 vCPUs (AMD EPYC).", "single points in HSE06, DD-PBE0, HISS, with the search for lower states, in our DFT code, 4 runs (161 to 162 atoms): 35 to 50 s each on one H200.", "HSE06 relaxation and single point, in our DFT code, 4 runs (161 to 162 atoms): 19 to 27 s each on one H200.", "rough r²SCAN relaxations of a search, in our DFT code, 4 runs (161 atoms): 157 to 364 s each on 4 vCPUs (AMD EPYC, Intel Xeon).", "single points in HSE06, DD-PBE0, HISS, with the search for lower states, in our DFT code (161 atoms): 185 s on one H100.", "HSE06 relaxation and single point, in our DFT code (161 atoms): 63 s on one H100.", "the molecule O₂ in each method, in our DFT code (2 atoms): 54 s on one H200.", "r²SCAN force constants by finite differences, in our DFT code (162 atoms): 236 s on 8 vCPUs (AMD EPYC).", "r²SCAN relaxation and single point, in our DFT code (162 atoms): 12 s on one H200.", "single points in r²SCAN, HSE06, DD-PBE0, HISS, with the search for lower states, in our DFT code (162 atoms): 113 s on one H200.", "single points in HSE06, with the search for lower states, in our DFT code (162 atoms): 34 s on one H200."]}